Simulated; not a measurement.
{"formula": "CaZr2Zn9", "space_group": "R-3m", "property": "magnetic moments under pressure", "method": {"name": "r²SCAN, from cells of slightly less and more volume with the shape and atoms relaxed, at 0 K", "program": "dft", "known_error": "In our tests of r²SCAN on three strongly magnetic metals, the net moment's fall with pressure was within 12% of the measured one in two of them, but three times too small in YFe₂, and in 29 crystals whose d ln m/d ln V was 1 or more, another meta-GGA found no magnetic order in half, and typically differed by a factor of two in the rest."}, "notes": ["The remaining notes are on the crystal's structure and ground state.", "r²SCAN can give a metal moments that are too large, or that the real one lacks, and can choose the wrong order."], "values": {"log_moment_slope_with_log_volume": 0.73, "hydrostatic_bulk_modulus_GPa": 92.4}, "structure": {"cell": {"a": 5.252, "c": 25.171}, "sites": [["Ca", "3a", 0, 0, 0], ["Zr", "6c", 0, 0, 0.1461], ["Zn", "3b", 0, 0, 0.5], ["Zn", "6c", 0, 0, 0.3352], ["Zn", "18h", 0.1634, 0.8366, 0.2486]], "relaxed_in": "r²SCAN", "starting_structure": "a calculated one from the Alexandria database"}, "ground_state": {"method": "r²SCAN", "program": "dft", "energy_above_hull_meV_per_atom": 6, "magnetic_order": "ferromagnetic"}, "notes_on_the_results": {"notes": ["With 2% less and more volume (steps of 0.02 in ln V), and the shape and atoms relaxed, in the same magnetic order, the pressure changes by +1.93 and −1.76 GPa, which is a bulk modulus of 92.4 GPa. Each 1% of volume changes a by 0.33% and c by 0.34%.", "The integral of the spin density's size, which is 0.18 μB per atom, changes by −1.49% when squeezed and by +1.44% when stretched, so d ln m/d ln V is 0.73. The net moment changes by −0.024 and +0.022 μB per formula unit."]}, "run_times": {"this_property": ["r²SCAN relaxation in a fixed cell, 5 runs (12 atoms, 500 k-points, spin-polarised): from 20 s (1 step) to 42 s (3 steps) on 16 vCPUs, summing to 2.4 min."]}}